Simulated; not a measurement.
{"formula": "Pb2(BO3)Br", "space_group": "P321", "property": "elastic stiffness", "method": {"name": "r²SCAN, from the stresses under strains of about 1% with the atoms relaxed, at 0 K", "program": "dft", "known_error": "In our tests of r²SCAN on semiconductors and insulators without moments, the bulk modulus was typically 6% from the measured one (167 crystals), and the shear modulus 4%, mostly too high (57)."}, "notes": ["The constants are the independent ones, in Voigt's notation, with x along a and y in the plane of a and b.", "The first three moduli are a polycrystal's, as Hill's means of Reuss's and Voigt's bounds, and they give the sound speeds and the Debye temperature. The hydrostatic bulk modulus is a single crystal's, in the limit of zero pressure. The minimum conductivity is Cahill's estimate of what vibrations alone would carry in the same solid fully disordered, at high temperature, and isn't the crystal's.", "An elastically stable crystal can still have unstable vibrations.", "The values leave out spin–orbit coupling.", "The remaining notes are on the crystal's structure and ground state.", "The gap in r²SCAN is typically 20 to 30% too narrow, by our tests.", "With spin–orbit coupling a gap in r²SCAN is usually too narrow, so it needn't be nearer the real one than the gap without."], "structure": {"cell": {"a": 4.99, "c": 6.79}, "sites": [["Pb", "2d", "1/3", "2/3", 0.21], ["B", "1a", 0, 0, 0], ["O", "3e", 0.7238, 0, 0], ["Br", "1b", 0, 0, 0.5]], "relaxed_in": "r²SCAN", "starting_structure": "a calculated one from the Open Quantum Materials Database"}, "values": {"bulk_modulus_GPa": 33.0, "shear_modulus_GPa": 15.0, "young_modulus_GPa": 39.2, "poisson_ratio": 0.3, "elastically_stable": true, "elastic_constants_GPa": {"C11": 71.6, "C12": 41.7, "C13": 15.5, "C33": 37.3, "C44": 13.3, "C14": -0.1}, "density_g_per_cm3": 6.27, "hydrostatic_bulk_modulus_GPa": 29.7, "bulk_modulus_bounds_GPa": [29.7, 36.2], "shear_modulus_bounds_GPa": [14.6, 15.5], "universal_anisotropy_index": 0.53, "bulk_over_shear_modulus": 2.19, "young_moduli_along_x_y_z_GPa": [46.1, 46.1, 33.1], "linear_compressibilities_along_x_y_z_per_TPa": [5.82, 5.82, 22.0], "longitudinal_sound_speed_km_per_s": 2.91, "transverse_sound_speed_km_per_s": 1.55, "mean_sound_speed_km_per_s": 1.73, "debye_temperature_K": 187, "minimum_lattice_thermal_conductivity_W_per_m_K": 0.44}, "ground_state": {"method": "r²SCAN", "program": "dft", "energy_above_hull_meV_per_atom": 0, "magnetic_order": "none"}, "run_times": {"this_property": ["r²SCAN relaxation in a fixed cell for the elastic constants, 4 runs (7 atoms, 144 k-points): from 14 s (5 steps) to 15 s (6 steps) on 16 vCPUs (AMD EPYC), summing to 58 s.", "r²SCAN relaxation in a fixed cell for the elastic constants (7 atoms, 144 k-points, 1 step): 11 s on 4 vCPUs (AMD EPYC).", "Together these used 16 vCPU-minutes."]}}